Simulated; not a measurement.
{"formula": "Bi2(SeO3)3", "space_group": "P2_1/c", "property": "point defect", "of": {"defect": "La on Bi's site", "site": ["Bi", "4e", 0.1534, 0.1377, 0.3439]}, "method": {"name": "r²SCAN supercell at one k-point, searched from several starting structures in PBEsol, corrected for its size, and set against HSE06's band edges", "program": "VASP 6.6.1, with our DFT code for the band edges and the permittivity, and pydefect 0.10.1 for the correction", "known_error": "This sort of defect wasn't checked systematically, but donors' levels deeper than 0.1 eV were 0.4 eV from measured ones on average, and anion vacancies' 0.6 eV; formation energies were 0.5 eV off for Schottky and Frenkel pairs, nearly all in halides, and a like calculation of neutral oxygen vacancies was 0.8 eV off."}, "notes": ["Where La has a partly filled d or f shell, its levels are less sure, since r²SCAN misplaces such a shell.", "O₂ is taken as no richer than at 1000 K and 1 bar, and all else is at 0 K.", "The remaining notes are on the crystal's structure and ground state.", "With spin–orbit coupling a gap in r²SCAN is usually too narrow, so it needn't be nearer the real one than the gap without."], "caution": "Some of these results are doubtful; see the notes after them.", "structure": {"cell": {"a": 13.543, "b": 4.735, "c": 15.402, "beta": 117.67}, "sites": [["Bi", "4e", 0.1534, 0.1377, 0.3439], ["Bi", "4e", 0.3313, 0.1332, 0.6887], ["Se", "4e", 0.0682, 0.7165, 0.1234], ["Se", "4e", 0.3293, 0.6224, 0.5185], ["Se", "4e", 0.4286, 0.5934, 0.8673], ["O", "4e", 0.0452, 0.6505, 0.7181], ["O", "4e", 0.057, 0.0506, 0.4326], ["O", "4e", 0.1567, 0.0551, 0.6827], ["O", "4e", 0.2131, 0.7039, 0.4109], ["O", "4e", 0.288, 0.6789, 0.6061], ["O", "4e", 0.2976, 0.0359, 0.293], ["O", "4e", 0.3179, 0.2377, 0.0102], ["O", "4e", 0.4127, 0.5573, 0.3395], ["O", "4e", 0.4892, 0.0337, 0.3003]], "relaxed_in": "r²SCAN", "starting_structure": "a measured one from the Crystallography Open Database"}, "values": {"host_band_gap_eV": 4.78, "stable_charges": [0], "further_charges_may_be_stable": true, "transition_levels": [], "formation_energy_with_fermi_level_at_valence_band_top_eV": {"0": 0.11}, "formation_energy_with_fermi_level_in_mid_gap_eV": 0.11, "growth_for_these_energies": {"favours_the_defect": "most", "chemical_potentials_from_elements_at_0_K_eV": {"La": -9.36, "Bi": -2.42}, "in_equilibrium_with": ["solid La₂(SeO₃)₃ from the Materials Project"]}}, "ground_state": {"method": "r²SCAN", "program": "our DFT code", "energy_above_hull_meV_per_atom": 0, "magnetic_order": "none"}, "notes_on_the_results": {"notes": ["Charges from +2 to −2 were calculated, in a supercell of 112 atoms whose images lie 9.5 Å apart. There, at one mean-value k-point, away from Γ, VASP relaxed 18 defect structures with PBEsol, and then, with r²SCAN, the best at each charge that the defect held. A relaxation stops, often at its first step in the second functional, once it is predicted to gain under 4 meV more in the first or 8 meV in the second, and that gain is counted. One that runs out of steps may have up to 50 meV left. The size correction (after Kumagai and Oba) uses a static permittivity of 15 to 26 by axis. Of two sites it is on the one that is lowest at a charge of 0, by 0.01 eV in PBEsol. Its other charges were started only there, and on another site its levels may differ.", "Aligned by the mean electrostatic potential, HSE06's valence-band top lies 0.52 eV below r²SCAN's, and its conduction-band bottom 0.30 eV above r²SCAN's, whose gap is 3.96 eV with the supercell's settings. These values leave out spin–orbit coupling, which narrows the ground state's gap by 0.72 eV. Unless it is said below, a deep level stays put while those edges move, so its depth changes by that edge's shift.", "The charges' crossing (+2/0) lies 0.25 eV above the valence-band top.", "At a charge of 0, it has 8 O at 2.42 to 2.70 Å, where Bi had 8 O at 2.26 to 2.89 Å. At a charge of +2, it has 8 O at 2.43 to 2.69 Å, where Bi had 7 O at 2.26 to 2.85 Å, and one Se atom has moved 1.0 Å away from the defect's site. At a charge of −2, it has 8 O at 2.41 to 2.66 Å, where Bi had 7 O at 2.26 to 2.85 Å, and one O atom has moved 1.1 Å away from the defect's site. At a charge of +1 the defect has the localised hole. It is shared by two O, which close from 2.65 to 2.33 Å and hold 46% and 43% of its orbital.", "The following capture's numbers are only for information, and aren't settled, since the energy of one of its two charges isn't. At a charge of +1 the defect can capture an electron from the conduction-band bottom, which frees 4.30 eV. The atoms then move, by 5.8 amu^½ Å in mass-weighted distance, and give 1.49 eV to phonons, so the emission peaks at 2.81 eV. Of that relaxation, 0.28 eV is the correction for the cell's size, mostly for the ions' polarisation beyond it. The motion and its forces are only those within the cell. By the forces that set off that motion, the phonons' mean energy is 44 meV, and so the Huang–Rhys factor is 34. That makes the band 0.60 eV wide at half its height in the cold, and 0.72 eV at 300 K. The two states' parabolas cross 1.3 eV up, which is the classical barrier to capture without light. Any error in HSE06's gap passes into these energies.", "At a charge of −2, but for the move of the conduction-band bottom to HSE06's, electrons are bound hardly more deeply than in the perfect crystal, if at all, and may lie on the host. So that charge isn't counted. A hole traps itself beside it by 0.48 eV, and in the perfect crystal by 0.66 eV, so the defect hardly binds it, and the energy and levels at a charge of +1 aren't counted. Whether a charge more positive than 0 is stable isn't known, since that turns on an energy that this method can't give. Whether a charge more negative than 0 is stable isn't known, since that turns on an energy that this method can't give.", "These numbers aren't settled, and are only for information. With the Fermi level at the valence-band top, the formation energy came out at −0.38 eV at a charge of +2, −0.37 eV at +1, 4.05 eV at −1 and 6.80 eV at −2. A localised carrier's energy is from an orbital of the distorted cell without it, and moves with its band edge from r²SCAN to HSE06. Counted from the valence-band top, the runs put the level (+2/+1) at 0.01 eV, the level (+1/0) at 0.48 eV and the level (0/−2) at 3.35 eV.", "An electron that might trap itself beside it wasn't sought. This La has its usual valence at a charge of 0, so at −2 the last electrons may be trapped on the host's atoms beside it. This La has no valence electron left to give once the defect's charge is 0, so at +2 the further holes are on the host's atoms, some of which may have formed a new bond. Only the nearest neighbours are listed, so longer bonds may be left out. In such a compound of Bi, HSE06's gap may be too wide as well as too narrow, and the levels' depths err with it. The edges' error also passes into the formation energies of charged states, and of those with a shallow or localised carrier.", "The remaining notes are on the crystal's structure and ground state.", "The ground state's band edges weren't searched for again with spin–orbit coupling, so its gap with that may be too wide.", "Without spin–orbit coupling, a wide gap in r²SCAN of an oxide of Bi is typically within about 10% of the measured edge of absorption."]}, "run_times": {"this_property": ["Our DFT code, HSE06 single point with band energies (56 atoms, 8 k-points, bands at 5 k-points): 7.0 min on 32 vCPUs (AMD EPYC).", "Our DFT code, r²SCAN single point with band energies (56 atoms, 30 k-points, bands at 4 k-points): 17 s on 16 vCPUs (AMD EPYC).", "Our DFT code, r²SCAN DFPT Γ-point phonons, permittivity and Born charges with their ground state (56 atoms, 15 k-points, further k-points of its own for the field's response): 7.0 min on 16 vCPUs (AMD EPYC).", "pydefect, finite-size charge corrections, 27 runs: 2 to 11 s each on 4 vCPUs (AMD EPYC), summing to 83 s.", "Its runs, timed or not, include those on the perfect crystal, and any on an element, but not those behind its hull of competing phases."]}}